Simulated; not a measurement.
{"formula": "ScP", "space_group": "P6_3/mmc", "property": "relaxed structure and formation energy", "method": {"name": "r²SCAN", "program": "dft", "known_error": "On compounds other than oxides and halides in our tests, it missed measured formation enthalpies by 0.06 eV per atom and volumes by 1.6% on average. Its competing phases and elements may have used any of our builds. Put on one zero, their energies agreed within 0.13 meV per atom in nine of ten, but about one magnetic run in fifty ended in another state."}, "notes": ["A learned potential took the relaxation's first steps, and DFT finished it. No distortion of lower symmetry was looked for, except any that an order of spins or orbitals brings, so the crystal may be unstable against one.", "The hull is built from a list of measured and predicted phases of these elements, in the same method. Most of those were relaxed by a learned potential and then loosely by DFT, which in a few left the potential's cell as it was.", "In our tests the cohesive energies of 22 transition metals missed by 0.4 eV per atom on average, and a compound carries its elements' errors in proportion.", "The states at the Fermi level are averaged over about 0.1 eV.", "A label such as P1 counts that element's sites, in the structure's order.", "The formation energy is relative to hcp Sc (ferromagnetic in r²SCAN, unlike the real metal; the moments lower that metal by about 40 meV per Sc atom) and black P (measured enthalpies usually start from red P or else from white P, which lies higher)."], "values": {"formation_energy_eV_per_atom": -1.636, "energy_above_hull_meV_per_atom": 57, "cohesive_energy_eV_per_atom": 5.34, "band_gap_eV": 0.0, "states_at_fermi_level_per_eV_per_atom": 0.11, "unenhanced_sommerfeld_coefficient_mJ_per_K2_per_mol_of_atoms": 0.25, "density_g_per_cm3": 3.29, "volume_Å3_per_atom": 19.14, "magnetic_order": "none", "dimensions_of_bonding": 3, "is_polar": false, "nearest_neighbours_Å": {"Sc–P": 2.65}, "neighbours": {"Sc": "6 P (3 at 2.65 and 3 at 2.70 Å) and 1 Sc at 3.24 Å [ScP₆ octahedron]", "P1": "6 Sc at 2.65 Å", "P2": "6 Sc at 2.70 Å"}, "lowest_mixture_of_other_formulas": [{"formula": "Sc6P5", "space_group": "C2/m", "share_of_atoms": 0.88, "formation_energy_eV_per_atom": -1.547, "structure_is_from": "Alexandria"}, {"formula": "ScP5", "space_group": "P2_1/m", "share_of_atoms": 0.12, "formation_energy_eV_per_atom": -0.533, "structure_is_by_analogy": true}], "energy_above_that_mixture_meV_per_atom": -211}, "measured": ["Measured on ScP (Fm-3m): band gap 1.1 eV (p to d gap).", "Measured on ScP (Fm-3m): band gap 1.1 eV.", "Measured on ScP (Fm-3m): cohesive energy 1062 kJ/mol (heats of formation).", "Measured on ScP (Fm-3m): cohesive energy 1062 kJ/mol, or 5.503 eV per atom (heats of formation).", "Measured on ScP (Fm-3m): density 3.364 g/cm³ (X-ray).", "Measured on ScP (Fm-3m): density 3.28 g/cm³ (X-ray).", "Measured on ScP (NaCl type, Fm-3m): density 3.365 g/cm³ (powder, x-ray density).", "Measured on ScP (Fm-3m): formation enthalpy -343 kJ/mol (298 K, Knudsen effusion at 1767-2209 K).", "Measured on ScP (Fm-3m): formation enthalpy -343 kJ/mol, or -1.78 eV/atom (298 K, Knudsen effusion at 1767-2209 K).", "Measured on ScP (Fm-3m): volume 18.74 Å³/atom (diffraction)."], "structure": {"cell": {"a": 3.747, "c": 12.592}, "sites": [["Sc", "4f", "1/3", "2/3", 0.6215], ["P", "2a", 0, 0, 0], ["P", "2c", "1/3", "2/3", 0.25]], "relaxed_in": "r²SCAN", "before_relaxation": {"source": "a calculated one from the Alexandria database", "space_group": "P6_3/mmc", "cell": {"a": 3.741, "c": 12.594}, "sites": [["Sc", "4f", "1/3", "2/3", 0.6214], ["P", "2a", 0, 0, 0], ["P", "2c", "1/3", "2/3", 0.25]]}}, "notes_on_the_results": {"notes": ["Through its 6 P, Sc shares a face with 1 Sc, edges with 9 Sc, and corners with 9 Sc (Sc–P–Sc 133 to 180°).", "The crystal lies 57 meV per atom above another structure of this formula, a measured one (COD 2310238) in space group Fm-3m. That structure has a formation energy of −1.693 eV per atom and 18.8 Å³ per atom, and is listed with 2 atoms in its primitive cell. On its own mesh of k-points, that structure's gap is zero in r²SCAN.", "No lower state came from starting with parallel spins.", "Its electrons could fill whole bands, but these overlap the next by at least 1.00 eV."]}, "run_times": {"relaxation_and_ground_state": ["The learned potential PET-MAD, first guess at the structure, which DFT may not use (8 atoms): 13 s on 4 vCPUs (AMD EPYC).", "r²SCAN single point, 5 runs (8 atoms): from 7 s (300 k-points, light settings) to 12 s (676 k-points) on 4 vCPUs (Intel Xeon), summing to 47 s.", "r²SCAN relaxation (8 atoms, 300 k-points, 4 steps): 9 s on 4 vCPUs (Intel Xeon).", "r²SCAN single point with band energies (8 atoms, 484 k-points, bands at 144 k-points): 17 s on 4 vCPUs (Intel Xeon).", "Together these used 5.7 vCPU-minutes."]}}